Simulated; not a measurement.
{"formula": "Fr3PuF7", "space_group": "Cm", "property": "relaxed structure and formation energy", "method": {"name": "r²SCAN+U (U = 1 eV on Pu)", "program": "dft", "known_error": "On 18 oxides and halides of Np and Pu in our tests, each left out of the fit of its elements' energies, it missed measured formation enthalpies by 0.04 eV per atom on average, but, partly against estimated enthalpies, it put some halides 0.05 to 0.27 too low."}, "notes": ["DFT took every step of the relaxation. No distortion of lower symmetry was looked for, except any that an order of spins or orbitals brings, so the crystal may be unstable against one.", "The values with spin–orbit coupling rest on a further run, with no atom moved and the spins started along c. All the others leave it out.", "The hull is built from a list of measured and predicted phases of these elements, in the same method. Most of those were relaxed by a learned potential and then loosely by DFT, which in a few left the potential's cell as it was.", "The energies of the metals with a U, and of O₂, F₂ and Cl₂, each have a shift that is fitted to measured formation enthalpies.", "The density takes Pu's mass number as 244.", "A label such as Fr1 counts that element's sites, in the structure's order.", "The formation energy is relative to bcc Fr (a calculated form, as the solid has never been made), Pu's fitted energy and F₂'s fitted energy.", "Our list of phases has no other structure of this formula, so none was compared.", "Nearly all the compounds of Fr from which the hull is built are copies of like elements' compounds, so a missing competing phase is likelier than usual.", "The moments on plutonium are the spins alone, without the orbital moment, which opposes the spin and is usually as large or larger. The real moments on plutonium, and their order, may be quite different, or they may vanish.", "Francium and plutonium have no stable isotopes, so this crystal is radioactive.", "The formation energy isn't corrected for spin–orbit coupling.", "In our tests on NpO₂ and PuO₂, the gap in r²SCAN+U was 0.9 to 1.4 eV too narrow (against the measured gaps in McCleskey et al., J. Appl. Phys. 113, 013515, 2013).", "With spin–orbit coupling a gap in r²SCAN+U is usually too narrow, so it needn't be nearer the real one than the gap without.", "r²SCAN+U can choose the wrong magnetic order, or give one to a crystal that really has none."], "caution": "Some of these results are doubtful; see the notes after them.", "values": {"formation_energy_eV_per_atom": -3.383, "energy_above_hull_meV_per_atom": 0, "band_gap_eV": 2.43, "gap_is_direct": true, "least_direct_gap_eV": 2.43, "density_g_per_cm3": 6.37, "volume_Å3_per_atom": 24.78, "magnetic_order": "ferromagnetic", "kind_of_order_is_decided_in_this_method": false, "net_moment_μB_per_formula_unit": 4.0, "band_gap_with_spin_orbit_eV": 2.28, "dimensions_of_bonding": 3, "is_polar": true, "nearest_neighbours_Å": {"Pu–F": 2.2, "Fr–F": 2.9}, "neighbours": {"Fr1": "7 F at 3.01 to 3.37 Å", "Fr2": "7 F at 2.90 to 3.30 Å", "Pu": "7 F at 2.20 to 2.29 Å", "F1, F2, F4 and F5": "1 Pu at 2.20 to 2.24 Å and 3 Fr at 3.01 to 3.37 Å", "F3": "1 Pu at 2.29 Å and 3 Fr (2 at 2.90 and 1 at 3.29 Å)"}, "lowest_mixture_of_other_formulas": [{"formula": "Fr2PuF6", "space_group": "P-3m1", "share_of_atoms": 0.818, "formation_energy_eV_per_atom": -3.512, "structure_is_by_analogy": true}, {"formula": "FrF", "space_group": "Fm-3m", "share_of_atoms": 0.182, "formation_energy_eV_per_atom": -2.771, "structure_is_by_analogy": true}], "energy_above_that_mixture_meV_per_atom": -6}, "structure": {"cell": {"a": 10.23, "b": 9.258, "c": 7.651, "beta": 131.2}, "sites": [["Fr", "2a", 0, 0, 0], ["Fr", "4b", 0.0153, 0.2671, 0.5603], ["Pu", "2a", 0.5509, 0, 0.1032], ["F", "2a", 0.3674, 0, 0.1648], ["F", "2a", 0.7016, 0, 0.991], ["F", "2a", 0.8278, 0, 0.4553], ["F", "4b", 0.1161, 0.2813, 0.2666], ["F", "4b", 0.3844, 0.1551, 0.8159]], "relaxed_in": "r²SCAN+U (U = 1 eV on Pu)", "before_relaxation": {"source": "a guess, made by putting other elements into another crystal's structure, with its cell estimated from like compounds, by learned potentials and a fit to DFT's volumes", "space_group": "Cm", "cell": {"a": 10.015, "b": 9.257, "c": 7.615, "beta": 128.99}, "sites": [["Fr", "2a", 0, 0, 0], ["Fr", "4b", 0.013, 0.2663, 0.5696], ["Pu", "2a", 0.5499, 0, 0.1137], ["F", "2a", 0.3809, 0, 0.21], ["F", "2a", 0.6957, 0, 0.9839], ["F", "2a", 0.8183, 0, 0.4693], ["F", "4b", 0.1154, 0.2736, 0.2654], ["F", "4b", 0.3756, 0.1534, 0.8261]]}}, "notes_on_the_results": {"notes": ["The lowest orders that were compared lie within 1 meV per magnetic atom of each other, so in this method the crystal would order only below about 10 K, if at all, unless other pairs of spins couple more strongly.", "The relaxed crystal is itself among the listed phases, one built by analogy with a form of Cs₃PuF₇.", "The magnetic order is undecided, since the lowest states are too close to rank with confidence.", "An order of the f orbitals strains the crystal by up to 1.0% and shifts atoms by up to 0.10 Å, which is averaged out in the structure that is given.", "Occupations of the f shells' natural orbitals, out of 1 for each spin, with U = 1 eV on Pu: Pu, majority 0.99 × 4, 0.12, 0.10, 0.06 and minority 0.10, 0.08, 0.07, 0.05 × 2, 0.03, 0.02. These 5f orbitals are found without spin–orbit coupling, which would mix them, so the real states are combinations of them.", "The electrons with a U may settle in several states, and this is the lowest that a search found in this cell. The orbitals with a U have less symmetry than the starting structure, and the atoms were free to follow. An order of f orbitals can distort a crystal far more here than it really does.", "The band gap is direct, at the zone-boundary point k = (0, 1, 0). Both edges of the gap belong to the majority spin. The conduction bands are as low at the zone-boundary point k = (0.5, 0.5, 0), to within 0.01 eV. Here k is in the reciprocal axes of the conventional cell."]}, "run_times": {"relaxation_and_ground_state": ["r²SCAN+U single point, 12 runs (11 atoms, spin-polarised): from 74 s (3×3×3 k-mesh, light settings) to 5.7 min (48 k-points, light settings) on 4 vCPUs (Intel Xeon), summing to 50 min.", "r²SCAN+U single point, 8 runs (22 atoms, spin-polarised): from 40 s (24 k-points, light settings) to 9.9 min (90 k-points) on 16 vCPUs, summing to 22 min.", "r²SCAN+U search for the lowest filling of the orbitals, 3 runs (11 atoms, 12 k-points, spin-polarised, light settings): 1.7 to 5.2 min each on 4 vCPUs (Intel Xeon), summing to 11 min.", "r²SCAN+U relaxation, 5 runs (11 atoms, spin-polarised): from 2.3 min (36 k-points, 4 steps) to 7.4 min (180 k-points, 2 steps) on 16 vCPUs (Intel Xeon), summing to 29 min.", "r²SCAN+U single point with band energies, 2 runs (11 atoms, 180 k-points, spin-polarised): 3.6 min (bands at 112 k-points) and 4.4 min (bands at 37 k-points) on 16 vCPUs (Intel Xeon).", "r²SCAN+U single point with band energies (11 atoms, 3×3×3 k-mesh, bands at 16 k-points, spin-polarised): 3.2 min on 4 vCPUs (Intel Xeon).", "r²SCAN+U+SOC single point with band energies, 2 runs (11 atoms, 3×3×3 k-mesh): 2.7 min (bands at 16 k-points) and 9.1 min (with a search for the band edges over many further k-points) on 16 vCPUs (AMD EPYC).", "Together these used 23 vCPU-hours."]}}